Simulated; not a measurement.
{"formula": "Cs2(O2)(OH)", "space_group": "Fmmm", "property": "magnetic ground state among collinear orders", "method": {"name": "r²SCAN", "program": "dft", "known_error": "On insulators without a U in our tests, it told rightly whether a magnet has a net moment or is an antiferromagnet in 124 of 135, missed measured ordered moments by 0.4 μB on average, and gave an order to 9 of 22 that really have none. Its competing phases and elements may have used any of our builds. Put on one zero, their energies agreed within 0.13 meV per atom in nine of ten, but about one magnetic run in fifty ended in another state."}, "notes": ["The moments are spins alone, and a site's is that within a sphere whose radius is about 0.4 of its atom's shortest bond.", "A label such as O2 counts that element's sites, in the structure's order.", "Where the moments lie on non-metals, the gap in r²SCAN can be far narrower than a hybrid functional's."], "caution": "Some of these results are doubtful; see the notes after them.", "values": {"magnetic_order": "antiferromagnetic", "kind_of_order_is_decided_in_this_method": true, "net_moment_μB_per_formula_unit": 0.0, "site_moments_μB": {"O2": [0.31, -0.31]}, "list_of_orders": [{"order": "spins opposed in all of the O2–O2 pairs at 3.83 Å, none at 4.20 Å and none at 5.06 Å", "energy_meV_per_magnetic_atom": -1.7}, {"order": "the ground state's order (spins opposed in all of the O2–O2 pairs at 3.83 Å, all at 4.20 Å and all at 5.06 Å)", "energy_meV_per_magnetic_atom": -1.7}, {"order": "spins opposed in all of the O2–O2 pairs at 3.83 Å, all at 4.20 Å and none at 5.06 Å", "energy_meV_per_magnetic_atom": -1.7}, {"order": "spins opposed in all of the O2–O2 pairs at 3.83 Å, none at 4.20 Å and all at 5.06 Å", "energy_meV_per_magnetic_atom": -1.6}, {"order": "parallel spins", "energy_meV_per_magnetic_atom": 0}]}, "structure": {"cell": {"a": 8.181, "b": 9.555, "c": 12.617}, "sites": [["Cs", "8f", 0.25, 0.25, 0.25], ["Cs", "8g", 0.2168, 0, 0], ["O", "8i", 0, 0, 0.1969], ["O", "16m", 0, 0.2006, 0.447], ["H", "8i", 0, 0, 0.2733]], "relaxed_in": "r²SCAN", "starting_structure": "a calculated one from the Alexandria database"}, "ground_state": {"method": "r²SCAN", "program": "dft", "energy_above_hull_meV_per_atom": 33}, "notes_on_the_results": {"notes": ["By their coarse meshes of k-points, the list's energies can be several meV off.", "The crystal's relaxation moved far from the starting structure.", "Spins are parallel out to 1.34 Å, and opposed in all of the O2–O2 pairs at 3.83 Å and in all at 4.06 Å. The spins form alternating (111) layers, 2.2 to 3.3 Å apart.", "This is the lowest state found from nine collinear starts. The list's distances and energies, per magnetic atom, are from rougher runs with fewer k-points, on the structure relaxed from parallel spins. With the full k-points, and relaxed only where that promised a gain, this state lies 1.7 meV per magnetic atom below parallel spins. Relaxing this order promised next to no gain, so its structure is the one to which the parallel start relaxed. The list leaves out further states, from 0.0 up. The atoms that count as magnetic here are 2/3 of the O."]}}